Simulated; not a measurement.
{"formula": "Sc2Ag", "space_group": "Cmcm", "property": "plasma frequency and Fermi velocity", "method": {"name": "r²SCAN", "program": "The DFT code and BoltzTraP2 26.3.1", "known_error": "In our tests on 28 metals, its plasma frequencies missed the measured ones by 13% in the median and were mostly too high, most of all in the magnets Fe and FeSn, at 1.7 and 2.6 times the measured."}, "notes": ["BoltzTraP2 interpolated the bands from 1870 irreducible k-points. The sums over the Fermi surface are at 300 K, without spin–orbit coupling. The plasma frequency is Drude's, unscreened. All electrons are taken to have one mean free path λ, which isn't calculated. Correlations that make electrons heavier are left out."], "structure": {"cell": {"a": 3.404, "b": 15.415, "c": 4.915}, "sites": [["Sc", "4c", 0, 0.0844, 0.25], ["Sc", "4c", 0, 0.7754, 0.25], ["Ag", "4c", 0, 0.427, 0.25]], "relaxed_in": "r²SCAN", "starting_structure": "a calculated one from the Alexandria database"}, "values": {"plasma_frequency_eV": 3.26, "rms_fermi_velocity_1e5_m_per_s": 2.71, "resistivity_times_mean_free_path_1e-16_ohm_m2": 13.8, "lowest_plasma_frequency_eV": 2.79, "highest_plasma_frequency_eV": 3.68, "resistivity_times_mean_free_path_along_best_axis_1e-16_ohm_m2": 12.0, "resistivity_times_mean_free_path_along_worst_axis_1e-16_ohm_m2": 17.1}, "ground_state": {"method": "r²SCAN", "program": "dft", "energy_above_hull_meV_per_atom": 42, "magnetic_order": "none"}, "notes_on_the_results": {"notes": ["The plasma frequency is 3.68 eV along a, 3.24 along c and 2.79 along b, with a root mean square of 3.26. On their own k-mesh, these sums have 1.19 states per eV and atom at the Fermi level.", "The resistivity times λ is 12.0 × 10⁻¹⁶ Ω m² along a, 13.1 along c and 17.1 along b, with a harmonic mean of 13.8.", "The remaining notes are on the crystal's structure and ground state.", "The crystal lies 42 meV per atom above another structure of this formula, one from Alexandria in space group Fd-3m."]}, "run_times": {"this_property": ["r²SCAN single point with band energies (6 atoms, 360 k-points, bands at 108 k-points): 17 s on 4 vCPUs (Intel Xeon).", "r²SCAN single point with band energies, 6 runs (6 atoms, 360 k-points): from 6 s (bands at 320 k-points) to 23 s (bands at 1,870 k-points) on 16 vCPUs, summing to 71 s.", "BoltzTraP2, band interpolation and Boltzmann transport, 4 runs (6 atoms, 6 bands): from 3 s (108 irreducible k-points) to 20 s (1,870 irreducible k-points) on 4 vCPUs (Intel Xeon), summing to 31 s.", "Together these used 22 vCPU-minutes."]}}